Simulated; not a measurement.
{"material": "amorphous SiO₂/largely crystalline HfO₂ with an oxide layer of 75% Ge and 25% Th", "family": "dipole layers between amorphous silica and largely crystalline hafnia", "design": {"dopant": "Ge", "codopant": "Th", "share": 25}, "added_cations_1e14_per_cm2": {"Ge": 5.44, "Th": 1.81}, "method": "Learned potentials made this structure. NEP89 quenched the two films, and PET-MAD relaxed them, and then, with every mass set to 25 u, melted the middle of the stack at 5000 K, held it at 3200 K for 4.5 ps, cooled it to 1400 K in 9 ps and then to 100 K, and relaxed it. r²SCAN at 500 eV (PAW, Γ point, dipole correction) then relaxed it for up to 12 steps, towards 0.12 eV/Å. Atoms tagged 0 stayed where the potentials put them, and those tagged 2 moved as one body. The undoped stacks' and crystalline oxides' values were calculated beforehand in the DFT code, with the same PAW files. A threshold shift is the vacuum step of a blank, which is the same stack with a layer of HfO₂, less this stack's.", "check_against_measurements": "This method missed its check: for six elements, differences between mean shifts were 0.32 V off, where 0.25 was allowed and predicting no change gives 0.44. That supports a large change's direction, and not its size. The other quantities are unchecked. No measured shift was compared for Ge. No measured shift was compared for Th.", "limits": "There is no silicon channel, gate metal or fixed charge, and the layer was put at the interface by hand. The potentials have no explicit long-range electrostatics. PET-MAD's energies favour large dipoles more than r²SCAN's do, so it probably exaggerates differences between layers. The slab's free faces can set its gap. The melt's height is fixed by an assumed volume for each oxide, which the added thickness mostly repeats.", "note": "This is one small glass. Its step scatters from glass to glass by 0.6 to 1.2 V, depending on the layer, so only the mean of many is a prediction. A state's shares are as the DFT code divides it among the atoms, and another division would give other shares.", "zero_of_the_shifts": "The blank only adds HfO₂ to HfO₂, which should shift nothing, yet its vacuum step lies 0.26 ± 0.05 V from that of the stack with no layer, for an unknown cause. So the zero of these shifts is unsure by about that much, and those from the blank were mostly more negative than the measured ones. This layer's mean shift is negative from the blank and positive from the stack with no layer, so the calculation doesn't show which way it moves a threshold.", "threshold_shift_of_all_cells_V": {"mean": -0.106, "standard_error": 0.07, "cells": 124, "mean_from_the_stack_with_no_layer": 0.166}, "r2SCAN": {"vacuum_step_hafnia_less_silica_eV": -1.945, "slab_gap_eV": 4.131, "highest_filled_state_shares": {"O": 0.91, "Si": 0.02, "Hf": 0.0, "Ge": 0.01, "Th": 0.06}, "lowest_empty_state_shares": {"O": 0.43, "Si": 0.0, "Hf": 0.52, "Ge": 0.04, "Th": 0.01}, "threshold_shift_V": -0.058, "largest_force_left_eV_per_angstrom": 0.099, "dopants": {"Ge": {"effective_coordination_number": 3.98, "oxygen_bond_angstrom": 1.753, "share_of_its_oxygens_on_Si": 0.45, "share_of_its_oxygens_on_Hf": 0.32}, "Th": {"effective_coordination_number": 4.9, "oxygen_bond_angstrom": 2.276, "share_of_its_oxygens_on_Si": 0.4, "share_of_its_oxygens_on_Hf": 0.3}}, "Si_O_Si_bridges": 41, "oxygens_on_one_Si": 14, "O_O_bonds": 0}, "structure_from_the_learned_potentials": {"cell_angstrom": [10.5, 10.5, 30.0], "elements": "O O Si O Si Si Si O O O O Si O O O O O O O Si O Si O Si O Si Si O O Si O Si O O O O O Si O O Si O Si Si O O Si O O O O Si Si O O O Si O Si O O O O O O O O Si O Si Si O Hf O O Hf O Hf O O Hf O Hf O O O O O Hf Hf O O Hf O O O O Hf O O Hf O O O O O O O Hf Hf O O O O Hf O Hf O Hf Hf O O Hf Hf Hf O O Hf O O Hf O Hf O O O O Hf O Hf O O O O Ge O O O Ge O O O O O Ge O Th O O O O Ge O Ge Ge Th O O", "tags": "011100011011011010010101011011011011110001000101111110110001100010011101221111111222212112211211212112111122122121222221122211212222211122112121111111111111111111111111", "positions_angstrom": [[1.367, 3.552, 9.193], [1.289, 5.139, 11.178], [8.037, 6.136, 10.594], [5.114, 6.55, 14.745], [2.68, 0.043, 7.398], [1.785, 3.06, 7.696], [7.221, 2.867, 6.082], [3.071, 10.299, 12.268], [9.023, 10.283, 10.899], [1.906, 1.447, 7.63], [6.343, 0.506, 11.382], [3.517, 8.77, 12.37], [5.672, 4.278, 8.785], [1.016, 10.013, 14.188], [4.935, 8.508, 13.086], [3.459, 10.0, 8.744], [0.735, 3.644, 16.036], [0.466, 3.497, 6.771], [2.461, 7.602, 8.723], [0.768, 5.048, 15.194], [6.526, 1.433, 5.68], [0.816, 8.58, 13.403], [8.234, 2.994, 7.434], [7.604, 0.331, 10.322], [9.153, 5.465, 6.704], [5.777, 7.988, 14.354], [0.63, 2.229, 15.266], [6.089, 9.77, 6.914], [7.798, 1.964, 10.255], [8.203, 1.354, 14.309], [8.081, 5.749, 9.022], [9.855, 8.922, 10.657], [10.334, 2.759, 11.795], [5.876, 3.805, 6.294], [4.655, 4.825, 16.951], [8.812, 7.65, 10.623], [6.417, 5.85, 10.858], [2.331, 4.094, 10.481], [10.291, 7.312, 8.017], [7.688, 7.738, 7.492], [4.943, 3.433, 7.605], [0.994, 1.028, 16.338], [8.811, 6.591, 7.825], [9.366, 3.856, 6.551], [3.839, 0.305, 6.25], [3.721, 8.228, 10.855], [5.399, 0.698, 6.646], [3.788, 4.886, 10.376], [8.264, 4.324, 17.527], [9.994, 5.898, 15.814], [2.302, 7.942, 13.216], [8.626, 8.779, 14.63], [6.801, 2.114, 11.587], [5.242, 8.067, 8.704], [8.885, 5.225, 11.604], [0.275, 4.851, 13.681], [3.756, 8.474, 9.276], [8.5, 3.417, 5.162], [6.584, 8.789, 8.082], [5.789, 3.348, 11.342], [9.979, 7.985, 14.089], [1.533, 9.385, 7.101], [3.312, 3.668, 7.395], [7.314, 9.8, 9.13], [4.967, 1.194, 17.126], [0.505, 9.265, 9.494], [5.182, 1.82, 7.837], [1.646, 10.186, 15.698], [1.7, 2.143, 14.076], [5.41, 4.615, 10.364], [1.046, 8.33, 8.28], [0.376, 8.98, 11.91], [8.356, 9.65, 23.304], [4.858, 0.586, 24.831], [4.88, 6.833, 21.054], [1.233, 0.133, 19.579], [3.013, 1.09, 19.222], [4.839, 5.31, 19.556], [10.098, 1.395, 19.162], [4.871, 1.61, 20.911], [10.132, 2.82, 20.723], [10.103, 5.518, 23.022], [1.351, 4.399, 23.308], [3.106, 0.262, 23.019], [3.104, 5.51, 23.013], [5.821, 9.204, 15.448], [10.106, 0.267, 23.011], [9.645, 2.014, 14.653], [1.521, 5.264, 19.387], [6.606, 6.986, 24.404], [1.354, 0.584, 24.832], [3.266, 6.525, 19.237], [4.874, 0.329, 19.216], [1.351, 3.026, 24.782], [6.405, 3.862, 19.155], [8.275, 4.092, 21.096], [4.85, 3.028, 24.786], [8.245, 5.244, 19.375], [3.103, 2.984, 22.826], [8.284, 9.384, 21.176], [6.616, 2.639, 20.771], [8.353, 5.838, 24.838], [7.424, 6.753, 16.641], [1.417, 4.083, 21.204], [1.192, 6.828, 20.681], [1.304, 1.588, 21.013], [10.104, 8.241, 22.825], [6.604, 8.239, 22.821], [6.614, 7.892, 20.659], [10.105, 6.988, 24.41], [4.855, 5.836, 24.827], [6.528, 6.425, 19.215], [10.106, 2.991, 22.824], [8.399, 1.596, 21.047], [3.106, 6.983, 24.401], [3.105, 8.235, 22.817], [10.106, 1.734, 24.406], [6.606, 0.267, 23.014], [6.606, 1.732, 24.409], [3.078, 2.645, 20.753], [10.091, 9.378, 19.267], [8.356, 0.584, 24.832], [1.355, 9.649, 23.303], [3.105, 1.733, 24.41], [9.989, 7.931, 20.684], [4.854, 4.122, 21.199], [8.354, 8.28, 24.777], [3.116, 7.956, 20.686], [4.854, 8.278, 24.775], [8.357, 3.026, 24.779], [4.854, 4.395, 23.307], [6.606, 5.514, 23.016], [8.355, 4.401, 23.309], [3.239, 10.222, 15.528], [4.784, 9.286, 17.999], [8.344, 6.788, 20.996], [1.357, 8.278, 24.776], [4.856, 9.649, 23.303], [4.85, 9.355, 20.78], [8.485, 0.176, 19.596], [1.357, 5.837, 24.833], [7.296, 4.366, 15.138], [6.6, 2.988, 22.828], [10.182, 4.36, 19.364], [8.356, 5.357, 16.061], [1.215, 6.349, 17.74], [1.407, 9.388, 21.2], [2.682, 2.734, 11.259], [3.895, 6.0, 15.883], [8.768, 8.999, 16.262], [8.496, 10.268, 13.986], [9.269, 6.975, 18.68], [3.55, 7.542, 16.631], [7.247, 1.51, 15.586], [8.257, 7.963, 17.592], [3.12, 3.966, 19.227], [1.394, 1.219, 12.116], [7.39, 7.859, 14.068], [2.305, 5.59, 15.199], [2.354, 8.898, 18.954], [7.528, 2.137, 13.037], [2.105, 7.811, 17.554], [1.153, 8.935, 16.584], [4.712, 10.066, 16.443], [10.405, 4.456, 12.036], [6.327, 3.104, 16.766], [6.751, 1.188, 19.14], [7.401, 8.962, 18.805]]}, "structure_after_r2SCAN": {"cell_angstrom": [10.5, 10.5, 30.0], "elements": "O O Si O Si Si Si O O O O Si O O O O O O O Si O Si O Si O Si Si O O Si O Si O O O O O Si O O Si O Si Si O O Si O O O O Si Si O O O Si O Si O O O O O O O O Si O Si Si O Hf O O Hf O Hf O O Hf O Hf O O O O O Hf Hf O O Hf O O O O Hf O O Hf O O O O O O O Hf Hf O O O O Hf O Hf O Hf Hf O O Hf Hf Hf O O Hf O O Hf O Hf O O O O Hf O Hf O O O O Ge O O O Ge O O O O O Ge O Th O O O O Ge O Ge Ge Th O O", "tags": "011100011011011010010101011011011011110001000101111110110001100010011101221111111222212112211211212112111122122121222221122211212222211122112121111111111111111111111111", "positions_angstrom": [[1.367, 3.552, 9.193], [1.256, 5.125, 11.21], [8.009, 6.143, 10.589], [4.893, 6.594, 14.918], [2.68, 0.043, 7.398], [1.785, 3.06, 7.696], [7.221, 2.867, 6.082], [2.977, 10.298, 12.339], [9.008, 10.295, 10.887], [1.906, 1.447, 7.63], [6.309, 0.494, 11.376], [3.418, 8.766, 12.407], [5.672, 4.278, 8.785], [0.898, 10.019, 14.252], [4.808, 8.491, 13.184], [3.459, 10.0, 8.744], [0.529, 3.674, 16.088], [0.466, 3.497, 6.771], [2.461, 7.602, 8.723], [0.559, 5.089, 15.271], [6.526, 1.433, 5.68], [0.695, 8.595, 13.453], [8.234, 2.994, 7.434], [7.578, 0.332, 10.329], [9.153, 5.465, 6.704], [5.598, 8.004, 14.5], [0.458, 2.254, 15.323], [6.089, 9.77, 6.914], [7.779, 1.964, 10.29], [8.028, 1.38, 14.395], [8.081, 5.749, 9.022], [9.835, 8.93, 10.649], [10.257, 2.788, 11.871], [5.876, 3.805, 6.294], [4.407, 4.906, 17.156], [8.786, 7.662, 10.613], [6.391, 5.847, 10.846], [2.296, 4.08, 10.504], [10.291, 7.312, 8.017], [7.688, 7.738, 7.492], [4.943, 3.433, 7.605], [0.79, 1.052, 16.402], [8.811, 6.591, 7.825], [9.366, 3.856, 6.551], [3.839, 0.305, 6.25], [3.688, 8.27, 10.873], [5.399, 0.698, 6.646], [3.758, 4.858, 10.378], [8.021, 4.367, 17.657], [9.748, 5.904, 15.862], [2.178, 7.947, 13.244], [8.473, 8.791, 14.731], [6.753, 2.102, 11.6], [5.242, 8.067, 8.704], [8.854, 5.25, 11.614], [0.178, 4.936, 13.72], [3.756, 8.474, 9.276], [8.5, 3.417, 5.162], [6.584, 8.789, 8.082], [5.747, 3.334, 11.334], [9.831, 8.038, 14.137], [1.533, 9.385, 7.101], [3.312, 3.668, 7.395], [7.314, 9.8, 9.13], [4.762, 1.183, 17.28], [0.505, 9.265, 9.494], [5.182, 1.82, 7.837], [1.45, 10.202, 15.791], [1.549, 2.165, 14.157], [5.384, 4.609, 10.361], [1.046, 8.33, 8.28], [0.294, 8.994, 11.946], [8.045, 9.715, 23.455], [4.547, 0.651, 24.983], [4.587, 6.9, 21.185], [0.941, 0.202, 19.735], [2.714, 1.168, 19.37], [4.543, 5.37, 19.665], [9.8, 1.466, 19.316], [4.566, 1.683, 21.064], [9.827, 2.879, 20.877], [9.793, 5.583, 23.174], [1.041, 4.464, 23.459], [2.795, 0.327, 23.171], [2.794, 5.574, 23.165], [5.61, 9.204, 15.614], [9.795, 0.332, 23.163], [9.474, 2.038, 14.718], [1.212, 5.34, 19.547], [6.295, 7.05, 24.556], [1.043, 0.649, 24.984], [2.951, 6.579, 19.415], [4.575, 0.402, 19.375], [1.04, 3.091, 24.934], [6.117, 3.907, 19.269], [7.952, 4.164, 21.24], [4.54, 3.093, 24.938], [7.944, 5.303, 19.502], [2.793, 3.049, 22.977], [7.968, 9.451, 21.327], [6.318, 2.71, 20.918], [8.042, 5.903, 24.99], [7.198, 6.779, 16.802], [1.116, 4.149, 21.359], [0.883, 6.898, 20.844], [1.001, 1.653, 21.171], [9.794, 8.306, 22.977], [6.294, 8.304, 22.973], [6.309, 7.95, 20.797], [9.795, 7.053, 24.562], [4.544, 5.901, 24.979], [6.236, 6.487, 19.358], [9.795, 3.056, 22.976], [8.108, 1.663, 21.213], [2.795, 7.048, 24.552], [2.794, 8.3, 22.968], [9.796, 1.799, 24.557], [6.296, 0.332, 23.166], [6.295, 1.797, 24.561], [2.772, 2.714, 20.903], [9.807, 9.447, 19.44], [8.046, 0.65, 24.983], [1.044, 9.714, 23.455], [2.795, 1.798, 24.562], [9.678, 7.987, 20.836], [4.562, 4.194, 21.334], [8.044, 8.345, 24.929], [2.818, 8.026, 20.836], [4.544, 8.342, 24.927], [8.046, 3.091, 24.931], [4.544, 4.46, 23.458], [6.295, 5.579, 23.167], [8.045, 4.466, 23.461], [3.047, 10.239, 15.695], [4.532, 9.301, 18.216], [8.035, 6.853, 21.146], [1.046, 8.343, 24.928], [4.546, 9.714, 23.455], [4.542, 9.433, 20.949], [8.192, 0.24, 19.755], [1.046, 5.902, 24.985], [7.029, 4.413, 15.278], [6.289, 3.052, 22.98], [9.876, 4.428, 19.541], [8.116, 5.391, 16.187], [0.925, 6.408, 17.884], [1.129, 9.466, 21.353], [2.603, 2.728, 11.306], [3.667, 6.065, 16.054], [8.607, 8.991, 16.367], [8.315, 10.285, 14.104], [9.001, 7.033, 18.844], [3.314, 7.59, 16.825], [7.059, 1.589, 15.664], [8.024, 8.02, 17.716], [2.8, 4.03, 19.381], [1.307, 1.229, 12.185], [7.216, 7.866, 14.227], [2.084, 5.663, 15.358], [2.047, 8.956, 19.091], [7.406, 2.129, 13.08], [1.828, 7.861, 17.691], [0.921, 8.962, 16.666], [4.495, 10.031, 16.633], [10.362, 4.482, 12.08], [6.067, 3.137, 16.871], [6.456, 1.241, 19.329], [7.159, 9.024, 18.913]]}, "run_times": ["melt and quench of 2 cells with the learned potential PET-MAD, 64 runs (168 atoms): 2,076 to 5,942 s each on 4 vCPUs (AMD EPYC, Intel Xeon).", "r²SCAN relaxation, 127 runs (168 atoms): 163 to 1,431 s each on 16 vCPUs (AMD EPYC, Intel Xeon).", "HSE06 single point, 4 runs (168 atoms): 518 to 877 s each on 16 vCPUs (AMD EPYC, Intel Xeon)."]}